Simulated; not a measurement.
{"formula": "Sc3Cu2Si4", "space_group": "C2/m", "property": "relaxed structure and formation energy", "method": {"name": "r²SCAN", "program": "dft", "known_error": "On alloys and other crystals with few anions or none in our tests, it missed measured formation enthalpies by 0.05 eV per atom and volumes by 1.5% on average. Its competing phases and elements may have used any of our builds. Put on one zero, their energies agreed within 0.13 meV per atom in nine of ten, but about one magnetic run in fifty ended in another state."}, "notes": ["A learned potential took the relaxation's first steps, and DFT finished it. No distortion of lower symmetry was looked for, except any that an order of spins or orbitals brings, so the crystal may be unstable against one.", "The hull is built from a list of measured and predicted phases of these elements, in the same method. Most of those were relaxed by a learned potential and then loosely by DFT, which in a few left the potential's cell as it was.", "In our tests the cohesive energies of 22 transition metals missed by 0.4 eV per atom on average, and a compound carries its elements' errors in proportion.", "The states at the Fermi level are averaged over about 0.1 eV.", "A label such as Sc1 counts that element's sites, in the structure's order.", "The formation energy is relative to hcp Sc (ferromagnetic in r²SCAN, unlike the real metal; the moments lower that metal by about 40 meV per Sc atom), fcc Cu and diamond Si.", "Our list of phases has no other structure of this formula, so none was compared."], "structure": {"cell": {"a": 9.884, "b": 3.964, "c": 7.668, "beta": 107.97}, "sites": [["Sc", "2a", 0, 0, 0], ["Sc", "4i", 0.3688, 0, 0.3089], ["Cu", "4i", 0.3243, 0, 0.6539], ["Si", "4i", 0.0797, 0, 0.4072], ["Si", "4i", 0.2834, 0, 0.9357]], "relaxed_in": "r²SCAN", "before_relaxation": {"source": "a calculated one from the Alexandria database", "space_group": "C2/m", "cell": {"a": 9.902, "b": 3.995, "c": 7.719, "beta": 108.64}, "sites": [["Sc", "2a", 0, 0, 0], ["Sc", "4i", 0.3672, 0, 0.3095], ["Cu", "4i", 0.3274, 0, 0.6582], ["Si", "4i", 0.079, 0, 0.407], ["Si", "4i", 0.2835, 0, 0.937]]}}, "values": {"formation_energy_eV_per_atom": -0.672, "energy_above_hull_meV_per_atom": 17, "cohesive_energy_eV_per_atom": 4.95, "band_gap_eV": 0.0, "states_at_fermi_level_per_eV_per_atom": 0.26, "unenhanced_sommerfeld_coefficient_mJ_per_K2_per_mol_of_atoms": 0.62, "density_g_per_cm3": 4.35, "volume_Å3_per_atom": 15.88, "magnetic_order": "none", "dimensions_of_bonding": 3, "is_polar": false, "nearest_neighbours_Å": {"Cu–Si": 2.31, "Sc–Si": 2.72}, "neighbours": {"Sc1": "8 Si (4 at 2.85, 2 at 2.98 and 2 at 2.99 Å), 4 Cu at 3.34 Å and 6 Sc (4 at 3.62 and 2 at 3.68 Å)", "Sc2": "8 Si at 2.72 to 3.17 Å, 4 Cu (1 at 2.81, 2 at 2.83 and 1 at 2.96 Å) and 4 Sc (1 at 3.26, 2 at 3.62 and 1 at 3.68 Å)", "Cu": "4 Si (2 at 2.31, 1 at 2.32 and 1 at 2.57 Å), 6 Sc (4 at 2.81 to 2.96 and 2 at 3.34 Å) and 2 Cu at 3.09 Å", "Si1": "3 Cu (2 at 2.31 and 1 at 2.57 Å), 1 Si at 2.43 Å and 6 Sc at 2.81 to 3.17 Å", "Si2": "1 Cu at 2.32 Å, 2 Si at 2.40 Å and 6 Sc at 2.72 to 2.99 Å"}, "lowest_mixture_of_other_formulas": [{"formula": "Sc3Cu4Si4", "space_group": "Immm", "share_of_atoms": 0.611, "formation_energy_eV_per_atom": -0.652, "structure_is_from": "the Materials Project"}, {"formula": "ScSi", "space_group": "Cmcm", "share_of_atoms": 0.333, "formation_energy_eV_per_atom": -0.87, "structure_is_from": "the Materials Project"}, {"formula": "Si", "share_of_atoms": 0.056}], "energy_above_that_mixture_meV_per_atom": 17}, "notes_on_the_results": {"notes": ["The relaxed crystal is itself among the listed phases, one from Alexandria.", "No lower state came from starting with parallel spins."]}, "run_times": {"relaxation_and_ground_state": ["The learned potential PET-MAD, first guess at the structure, which DFT may not use (9 atoms): 13 s on 4 vCPUs (AMD EPYC).", "r²SCAN single point, 2 runs (9 atoms): 9 s (240 k-points, light settings) and 17 s (72 k-points, spin-polarised) on 4 vCPUs (AMD EPYC).", "r²SCAN single point, 3 runs (9 atoms): from 8 s (240 k-points, spin-polarised, light settings) to 11 s (750 k-points) on 16 vCPUs (AMD EPYC), summing to 27 s.", "r²SCAN relaxation, 2 runs (9 atoms): 9 s (288 k-points, 6 steps) and 16 s (750 k-points, 3 steps) on 16 vCPUs (AMD EPYC).", "r²SCAN single point with band energies (9 atoms, 375 k-points, bands at 432 k-points): 14 s on 16 vCPUs (AMD EPYC).", "Together these used 20 vCPU-minutes."]}}